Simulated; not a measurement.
{"formula": "BaRh2Si9", "space_group": "C2/c", "property": "point defect", "of": {"defect": "P on Si's site", "site": ["Si", "4e", 0, 0.7504, 0.25]}, "method": {"name": "HSE06 supercell at one k-point, with the atoms held where r²SCAN left them after a search in PBEsol, and corrected for its size", "program": "VASP 6.6.1, with our DFT code for the band gap and the permittivities, and pydefect 0.10.1 for the correction"}, "notes": ["Only the nearest neighbours are listed, so longer bonds may be left out.", "A shallow level's depth isn't the hybrid's own, since the model takes its mass and permittivity from the study in r²SCAN.", "The remaining notes are on the crystal's structure and ground state.", "In an intermetallic compound, boride, carbide or silicide of a transition metal, the gap in r²SCAN can be too wide as well as too narrow."], "caution": "Some of these results are doubtful; see the notes after them.", "structure": {"cell": {"a": 6.235, "b": 21.366, "c": 6.249, "beta": 90.36}, "sites": [["Ba", "4e", 0, 0.1869, 0.25], ["Rh", "4e", 0, 0.569, 0.25], ["Rh", "4e", 0, 0.9318, 0.25], ["Si", "4e", 0, 0.7504, 0.25], ["Si", "8f", 0.0006, 0.3402, 0.5248], ["Si", "8f", 0.1264, 0.0435, 0.1113], ["Si", "8f", 0.128, 0.4555, 0.3889], ["Si", "8f", 0.2267, 0.159, 0.7528]], "relaxed_in": "r²SCAN", "starting_structure": "a calculated one from the Materials Project"}, "values": {"host_band_gap_eV": 0.34, "stable_charges": [1, 0], "further_charges_may_be_stable": true, "transition_levels": [{"charges": "+1/0", "above_valence_band_eV": 0.34, "below_conduction_band_eV": 0.0, "kind": "shallow donor"}]}, "ground_state": {"method": "r²SCAN", "program": "our DFT code", "energy_above_hull_meV_per_atom": 11, "magnetic_order": "none"}, "notes_on_the_results": {"notes": ["Charges from +1 to −1 were calculated, in a supercell of 96 atoms whose images lie 12.5 Å apart. There, at one mean-value k-point, away from Γ, VASP relaxed eleven defect structures with PBEsol, and then, with r²SCAN, the best at each charge that the defect held. A relaxation stops, often at its first step in the second functional, once it is predicted to gain under 4 meV more in the first or 8 meV in the second, and that gain is counted. One that runs out of steps may have up to 50 meV left. The size correction (after Kumagai and Oba) uses a static permittivity of 30 to 45 by axis, from our DFT code's perturbation theory with r²SCAN. That functional gives this crystal a direct gap of only 0.30 eV, so the permittivity is a rough one, from a coarse k-mesh that avoids the points of high symmetry. Of three sites it is on the one that is lowest at a charge of +1, by 0.44 and 0.62 eV in PBEsol. Its other charges were started only there, and on another site its levels may differ. Of the five sites that Si has, only three were calculated.", "VASP then ran HSE06 on two of the defect's structures and on the perfect cell, with the atoms held. Those are the states that were stable in r²SCAN or might become so, and the hybrid hasn't tested any other charge. The valence-band top is the perfect cell's highest level, moved by r²SCAN's step from its k-point to the true top, and the gap of 0.3 eV is HSE06's by our DFT code.", "As the Fermi level rises through the gap, the defect's charge goes from +1 to 0. (+1/0) is shallow: no deeper state of its electron was found, and a hydrogen-like model with a calculated band mass of 0.64 free-electron masses binds it by under 0.01 eV. No negative state was found to be stable in the gap.", "Counting from the valence-band top, the study from r²SCAN's energies, in the same gap, has (+1/0) shallow, under 0.01 eV from the conduction-band bottom by a hydrogen-like model.", "At a charge of +1, it has 4 Si at 2.41 Å, where Si had 4 Si at 2.39 Å.", "In HSE06 some of the charge is in a band at a charge of 0, so that state is left out.", "This method can miss carriers that trap themselves on low-spin Co in its oxides, so it may miss one on Rh here, and a shallow level may in truth be deep. At a charge of −1 the extra electrons spread widely from each of the search's usual starting structures that settled in PBEsol, whose conduction band lies too low. So three distorted starting structures were relaxed again at a k-point where that band lies 0.21 eV higher. None gave a settled structure with those electrons localised in the gap. A DX centre isn't ruled out.", "These further numbers aren't settled. A state at a charge of 0 isn't counted, since some of the charge is in a band. If it is counted, then by HSE06's own states, at +1 and 0, (+1/0) lies 0.15 eV inside the conduction band. The energy of so spread an electron depends on the cell. At its one k-point, the perfect crystal's lowest empty level lies 0.32 eV above the conduction-band bottom, and the electron gains up to 0.08 eV by exchange with itself."], "on_the_method": {"known_error": "Twenty donors' levels were 0.13 eV from measured ones on average, but the eight deeper than 0.1 eV were 0.3 off and the worst 1.2."}}, "run_times": {"this_property": ["Our DFT code, r²SCAN single point (24 atoms, 24 k-points): 6 s on 4 vCPUs (AMD EPYC 9R45).", "Our DFT code, HSE06 single point with band energies, 3 runs (24 atoms, 36 k-points): from 2.4 min (bands at 5 k-points) to 3.9 min (bands at 10 k-points) on 32 vCPUs, summing to 8.8 min.", "Our DFT code, r²SCAN single point with band energies (24 atoms, 48 k-points, bands at 4 k-points): 24 s on 4 vCPUs (Intel Xeon Platinum 8375C).", "Our DFT code, r²SCAN DFPT permittivity and Born charges with their ground state (24 atoms, 36 k-points): 35 min on 4 vCPUs (Intel Xeon).", "Our DFT code, r²SCAN DFPT Γ-point phonons with their ground state (24 atoms, 36 k-points): 3.8 min on one H100 GPU.", "pydefect, finite-size charge corrections, 11 runs: 2 to 4 s each on 4 vCPUs, summing to 28 s.", "Its runs, timed or not, include those on the perfect crystal, and the semilocal search for the defect's structures."]}}